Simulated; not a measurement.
{"formula": "Ag2Si2O5", "space_group": "Pbcn", "property": "effective masses", "method": {"name": "r²SCAN without spin–orbit coupling or phonons, as the bare bands' conductivity masses, averaged over each edge's carriers at 300 K", "program": "The DFT code and BoltzTraP2 26.3.1"}, "notes": ["A carrier's mass is the harmonic mean over directions.", "The distance to the next band is the least at one k-point, among the states within 0.1 eV of the edge.", "Coordinates of k are in the reciprocal axes of the conventional cell.", "The remaining notes are on the crystal's structure and ground state.", "r²SCAN puts Cu's and Ag's filled d levels too high, so such a compound's gap is typically 0.8 to 1.5 eV too narrow, and can close."], "caution": "Some of these results are doubtful; see the notes after them.", "structure": {"cell": {"a": 6.337, "b": 4.922, "c": 16.201}, "sites": [["Ag", "8d", 0.1163, 0.2285, 0.0384], ["Si", "8d", 0.1076, 0.2352, 0.8381], ["O", "4c", 0, 0.7037, 0.25], ["O", "8d", 0.0453, 0.3041, 0.586], ["O", "8d", 0.1751, 0.0855, 0.3434]], "relaxed_in": "r²SCAN", "starting_structure": "a calculated one from the Materials Cloud three-dimensional crystals database, as copied in the data set Massive Atomic Diversity"}, "values": {"electron_mass_mₑ": 0.64, "electron_masses_by_direction_mₑ": {"along a": 0.56, "along c": 0.64, "along b": 0.75}, "electron_density_of_states_mass_mₑ": 0.63, "effective_density_of_conduction_states_at_300_K_per_cm3": 1.3e+19, "conduction_bottom_at": "Γ", "distance_to_the_next_conduction_band_eV": 0.22, "hole_mass_mₑ": 3.8, "hole_masses_by_direction_mₑ": {"along b": 2.5, "along a": 4.1, "along c": 6.2}, "hole_density_of_states_mass_mₑ": 5.2, "effective_density_of_valence_states_at_300_K_per_cm3": 2.9e+20, "valence_top_at": "near k = (0, 0.47, 0)", "distance_to_the_next_valence_band_eV": 0.0}, "ground_state": {"method": "r²SCAN", "program": "dft", "energy_above_hull_meV_per_atom": 40, "magnetic_order": "none"}, "notes_on_the_results": {"notes": ["The gap of these bands, 1.68 eV, is well under HSE06's with spin–orbit coupling, 2.83, so their edges may be other states than the real ones, or have other shapes."], "on_the_method": {"known_error": "We have no test on bands as narrow as its holes', whose masses depend strongly on the functional, and whose real carriers often hop as small polarons."}}, "run_times": {"this_property": ["r²SCAN single point with band energies, 6 runs (36 atoms, 24 k-points): from 12 s (bands at 27 k-points) to 58 s (bands at 320 k-points) on 16 vCPUs (AMD EPYC), summing to 3.9 min.", "BoltzTraP2, band interpolation and Boltzmann transport (36 atoms, 10 bands, 466 irreducible k-points): 8 s on 4 vCPUs (Intel Xeon).", "Together these used 63 vCPU-minutes."]}}